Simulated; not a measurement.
{"formula": "CsCdAsSe3", "space_group": "P2_1/c", "property": "point defect", "of": {"defect": "Cs vacancy"}, "method": {"name": "DD-RSH-CAM supercell at one k-point, with the atoms held where r²SCAN+rVV10 left them after a search in PBEsol, and corrected for its size", "program": "VASP 6.6.1, with our DFT code for the band gap and the permittivities, and pydefect 0.10.1 for the correction"}, "notes": ["Charges from +1 to −1 were calculated, in a supercell of 48 atoms whose images lie 12.5 Å apart. There, at one mean-value k-point, away from Γ, VASP relaxed six defect structures with PBEsol, and then, with r²SCAN+rVV10, the best at each charge that the defect held. A relaxation stops, often at its first step in the second functional, once it is predicted to gain under 4 meV more in the first or 8 meV in the second, and that gain is counted. One that runs out of steps may have up to 50 meV left. The size correction (after Kumagai and Oba) uses a static permittivity of 6.5 to 10.5 by axis.", "The remaining notes are on the crystal's structure and ground state.", "The gap in r²SCAN+rVV10 is typically 20 to 30% too narrow, by our tests."], "caution": "Some of these results are doubtful; see the notes after them.", "structure": {"cell": {"a": 10.377, "b": 6.886, "c": 14.674, "beta": 132.18}, "sites": [["Cs", "4e", 0.1169, 0.207, 0.1818], ["Cd", "4e", 0.4818, 0.1714, 0.1425], ["As", "4e", 0.4027, 0.6441, 0.0321], ["Se", "4e", 0.2085, 0.1148, 0.4719], ["Se", "4e", 0.2535, 0.6848, 0.3446], ["Se", "4e", 0.3387, 0.6533, 0.6341]], "relaxed_in": "r²SCAN+rVV10", "starting_structure": "a measured one from the Crystallography Open Database"}, "values": {"stable_charges": null, "transition_levels": null}, "ground_state": {"method": "r²SCAN+rVV10", "program": "our DFT code", "energy_above_hull_meV_per_atom": 0, "magnetic_order": "none"}, "notes_on_the_results": {"notes": ["VASP then ran DD-RSH-CAM on three of the defect's structures and on the perfect cell, with the atoms held. Those are the states that were stable in r²SCAN or might become so, and the hybrid hasn't tested any other charge. The valence-band top is the perfect cell's highest level, moved by r²SCAN's step from its k-point to the true top, and the gap of 3.5 eV is DD-RSH-CAM's by our DFT code. DD-RSH-CAM's share of exact exchange falls from 100% at short range to 19% at long range, which is the inverse of the crystal's electronic permittivity, and is half way between at 0.4 Å.", "Its levels in DD-RSH-CAM aren't settled, since at a charge of 0 a carrier has a wide orbital, which in so small a cell gains up to 0.3 eV too much by exchange with itself.", "Counting from the valence-band top, the study from r²SCAN+rVV10's energies, in HSE06's gap of 2.8 eV, has (0/−1) at 0.55 eV. That puts (0/−1) 2.28 eV below HSE06's conduction-band bottom. That study's energy at a charge of 0 isn't plain r²SCAN's, whose self-interaction tends to spread a carrier. The trapped hole's energy is taken from its orbital, as calculated in the same structure without that carrier.", "These further numbers aren't settled. By DD-RSH-CAM's own states, at 0 and −1, (0/−1) lies 0.60 eV above the valence-band top. The energy of so spread a hole depends on the cell. At its one k-point, the perfect crystal's highest filled level lies 0.02 eV below the valence-band top, and the hole gains up to 0.30 eV by exchange with itself."], "on_the_method": {"known_error": "This sort of defect wasn't checked systematically, but donors' levels deeper than 0.1 eV were 0.4 eV from measured ones on average, and anion vacancies' 0.2 eV."}}, "run_times": {"this_property": ["Our DFT code, r²SCAN DFPT permittivity and Born charges with their ground state (24 atoms, 24 k-points, further k-points of its own for the field's response): 3.8 min on 16 vCPUs (Intel Xeon).", "Our DFT code, RPA@r²SCAN dielectric matrix at one q-point with its ground state (24 atoms, 2 k-points, 3,241 empty bands, 100 eV screening cutoff): 7.0 min on 16 vCPUs (Intel Xeon).", "Our DFT code, DD-RSH-CAM single point (24 atoms, 18 k-points): 7.8 min on 32 vCPUs (Intel Xeon).", "Our DFT code, DD-RSH-CAM's screened stand-in single point with band energies (24 atoms, 18 k-points, bands at 3 k-points): 16 min on 32 vCPUs (Intel Xeon).", "Our DFT code, r²SCAN single point (24 atoms, 18 k-points): 27 s on 4 vCPUs (AMD EPYC).", "Our DFT code, r²SCAN single point (24 atoms, 54 k-points): 19 s on 16 vCPUs (AMD EPYC).", "Our DFT code, r²SCAN single point with band energies, 4 runs (24 atoms): from 15 s (45 k-points, bands at 4 k-points) to 35 s (18 k-points, bands at 58 k-points) on 16 vCPUs, summing to 1.7 min.", "Our DFT code, HSE06 single point with band energies (24 atoms, 18 k-points, bands at 3 k-points): 6.3 min on 32 vCPUs (Intel Xeon).", "Our DFT code, r²SCAN DFPT Γ-point phonons, permittivity and Born charges with their ground state (24 atoms, 24 k-points, further k-points of its own for the field's response): 8.0 min on 16 vCPUs (Intel Xeon).", "pydefect, finite-size charge corrections, 16 runs: 2 to 4 s each on 4 vCPUs (AMD EPYC), summing to 39 s.", "Its runs, timed or not, include those on the perfect crystal, and the semilocal search for the defect's structures."]}}